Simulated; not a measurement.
{"formula": "PbTe", "space_group": "Fm-3m", "property": "orbital make-up of the electronic states", "method": {"name": "r²SCAN+rVV10, with Löwdin's projections of the states", "program": "our DFT code", "known_error": "In our tests on 61 crystals, our DFT code and VASP agreed within 0.05 eV on a centre and 1 point on a share nine times in ten, but another choice of orbitals often changes a share by 10 to 60% of itself, and typically moves a centre by 0.1 eV, or by 0.3 for an early metal's d and 0.7 for a metal's p."}, "notes": ["Our DFT code projects the states on free atoms' orbitals, made orthogonal by Löwdin's method, and our own script averages over energy, so counts and shares are approximate.", "A shell's centre is the mean energy of the middle 80% of its filled states, over all its element's atoms, and its marks are the means around their 10% and 90% points. Its count includes its share of the bonds, so a formally empty shell has one too.", "Energies are from the valence-band top, and states are counted down to −17 eV. A shell may have gaps between its marks, so its centre is a mean and needn't be a level. Weight in a distant band can pull a mark far out, and the centre too.", "The shares of the highest filled and the lowest empty state are means over any states that are degenerate with them. Those within 0.3 eV can differ, since a flatter band nearby can outweigh that state.", "The rest of the states lies in shells that aren't named, such as most elements' outer s, or in no orbital, as between the atoms.", "These states are calculated without spin–orbit coupling, which would split Pb 6p and Te 5p, and could mix or swap the make-up of the band edges.", "The remaining notes are on the crystal's structure and ground state.", "The ground state's two gaps alone don't show whether spin–orbit coupling has inverted the bands.", "Without spin–orbit coupling, the gap in r²SCAN+rVV10 of a compound of Pb, Bi or Po can be far wider than the real one, as it is in PbTe and Bi₂Te₃.", "With spin–orbit coupling a gap in r²SCAN+rVV10 is usually too narrow, unless the bands are inverted, so it needn't be nearer the real one than the gap without."], "caution": "The crystal's structure or ground state is in some doubt; see the notes after the results.", "structure": {"cell": {"a": 6.49}, "sites": [["Pb", "4a", 0, 0, 0], ["Te", "4b", 0.5, 0.5, 0.5]], "relaxed_in": "r²SCAN+rVV10", "starting_structure": "a guess, made by putting other elements into a known structure and scaling its cell"}, "values": {"filled_shells": {"Pb 6s": {"electrons_per_atom": 1.9, "centre_eV": -7.61, "lower_mark_eV": -10.0, "upper_mark_eV": -2.2}, "Pb 6p": {"electrons_per_atom": 1.8, "centre_eV": null, "lower_mark_eV": null, "upper_mark_eV": -1.2}, "Te 5s": {"electrons_per_atom": 1.8, "centre_eV": -10.69, "lower_mark_eV": -11.7, "upper_mark_eV": -7.4}, "Te 5p": {"electrons_per_atom": 4.4, "centre_eV": -2.04, "lower_mark_eV": -5.1, "upper_mark_eV": -0.6}}, "shares_within_0.3_eV_of_the_valence_band_top_percent": {"Te 5p": 71, "Pb 6s": 20, "Pb 6p": 6, "Te 5s": 1, "the rest": 2}, "shares_within_0.3_eV_of_the_conduction_band_bottom_percent": {"Pb 6p": 72, "Te 5s": 18, "Te 5p": 5, "Pb 6s": 1, "the rest": 4}, "shares_of_the_highest_filled_state_percent": {"Te 5p": 72, "Pb 6s": 26, "the rest": 2}, "shares_of_the_lowest_empty_state_percent": {"Pb 6p": 73, "Te 5s": 22, "the rest": 4}}, "ground_state": {"method": "r²SCAN+rVV10", "program": "our DFT code", "energy_above_hull_meV_per_atom": 0, "magnetic_order": "none"}, "notes_on_the_results": {"notes": ["Part of Pb 6p lies far down, among the s bands, which pull its lower mark down to −10.2 eV, and can pull its centre too, which comes out at −3.31 eV, so neither is given as a value.", "The remaining notes are on the crystal's structure and ground state.", "The crystal's relaxation began in space group R3m with 2 atoms in the primitive cell, and ended within 0.03 Å of the higher symmetry of space group Fm-3m.", "The crystal's strongest bonds, judged by their lengths, formed layers before its relaxation, and now form a three-dimensional network."]}, "run_times": {"this_property": ["Our DFT code, r²SCAN+rVV10 single point with density of states (2 atoms, 7×7×7 k-mesh, 15×15×15 k-mesh for the density of states): 7 s on 4 vCPUs (AMD EPYC)."]}}